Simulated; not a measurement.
{"formula": "Ba2Pd3AgGe4", "space_group": "P-4m2", "property": "orbital make-up of the electronic states", "method": {"name": "r²SCAN, with Löwdin's projections of the states", "program": "our DFT code", "known_error": "In our tests on 61 crystals, our DFT code and VASP agreed within 0.05 eV on a centre and 1 point on a share nine times in ten, but another choice of orbitals often changes a share by 10 to 60% of itself, and typically moves a centre by 0.1 eV, or by 0.3 for an early metal's d and 0.7 for a metal's p."}, "notes": ["Our DFT code projects the states on free atoms' orbitals, made orthogonal by Löwdin's method, and our own script averages over energy, so counts and shares are approximate.", "A shell's centre is the mean energy of the middle 80% of its filled states, over all its element's atoms, and its marks are the means around their 10% and 90% points. Its count includes its share of the bonds, so a formally empty shell has one too.", "Energies are from the Fermi level, and states are counted down to −12 eV, or −17 for Ba 5p, Ge 4s and Ge 4p. A shell may have gaps between its marks, so its centre is a mean and needn't be a level. Weight in a distant band can pull a mark far out, and the centre too.", "Densities of states are of both spins, and are converged to about 5%, except beside narrow peaks and in dips. Those at the Fermi level are averaged over about 0.1 eV, so beside a steep edge they take in its tail.", "The rest of the states lies in shells that aren't named, such as most elements' outer s, or in no orbital, as between the atoms. Most metals' empty p shells aren't projected on, so their neighbours' counts and shares take in part of that weight.", "The empty d shell of Ba is projected on for the shares, and not for the counts.", "The d shell of Ba is wide enough to take in part of the neighbours' states, so its weight at the Fermi level can be too high.", "These states are calculated without spin–orbit coupling, which would split Ba 5p."], "values": {"filled_shells": {"Ba 5p": {"electrons_per_atom": 6.0, "centre_eV": -13.18, "lower_mark_eV": -13.4, "upper_mark_eV": -11.8}, "Pd 4d": {"electrons_per_atom": 9.3, "centre_eV": -3.23, "lower_mark_eV": -4.5, "upper_mark_eV": -1.8}, "Ag 4d": {"electrons_per_atom": 9.7, "centre_eV": -5.24, "lower_mark_eV": -5.7, "upper_mark_eV": -4.0}, "Ge 4s": {"electrons_per_atom": 1.6, "centre_eV": -8.33, "lower_mark_eV": -9.8, "upper_mark_eV": -2.6}, "Ge 4p": {"electrons_per_atom": 3.1, "centre_eV": -2.59, "lower_mark_eV": -5.9, "upper_mark_eV": -0.3}}, "states_at_the_fermi_level_per_eV_per_atom": 0.52, "mean_states_per_eV_per_atom_in_ranges_from_the_fermi_level": {"−1.5 to 0 eV": 0.56, "−0.3 to 0 eV": 0.57, "0 to 0.3 eV": 0.52, "0 to 1.5 eV": 0.4}, "shares_at_the_fermi_level_percent": {"Ge 4p": 51, "Ba 5d": 20, "Pd 4d": 17, "Ge 4s": 3, "Ag 4d": 2, "the rest": 6}, "states_at_the_fermi_level_per_eV_per_atom_of_its_element": {"Ba 5d": 0.52, "Pd 4d": 0.29, "Ag 4d": 0.11, "Ge 4s": 0.042, "Ge 4p": 0.66}}, "structure": {"cell": {"a": 4.552, "c": 10.386}, "sites": [["Ba", "2g", 0, 0.5, 0.2544], ["Pd", "1a", 0, 0, 0], ["Pd", "2g", 0, 0.5, 0.6194], ["Ag", "1b", 0.5, 0.5, 0], ["Ge", "1c", 0.5, 0.5, 0.5], ["Ge", "1d", 0, 0, 0.5], ["Ge", "2g", 0, 0.5, 0.8739]], "relaxed_in": "r²SCAN", "starting_structure": "a calculated one from the Alexandria database"}, "ground_state": {"method": "r²SCAN", "program": "our DFT code", "energy_above_hull_meV_per_atom": 68, "magnetic_order": "none"}, "notes_on_the_results": {"notes": ["Within 1.5 eV of the Fermi level the density of states, per eV and atom and averaged over about 0.1 eV, is highest (0.62) at −0.30 eV. Within 1.5 eV of the Fermi level it is lowest (0.26) at the upper end of that range."]}, "run_times": {"this_property": ["Our DFT code, r²SCAN single point with density of states, 2 runs (10 atoms, 256 k-points, 1,575-point k-mesh for the density of states): 23 to 36 s each on 16 vCPUs (AMD EPYC).", "Of these, the runs added for the analysis of the shells (methods run: r²SCAN) used 9.6 vCPU-minutes.", "Of these, the runs added for the analysis of the Fermi level (methods run: r²SCAN) used 6.1 vCPU-minutes.", "A calculation may also rest on runs that weren't added for it."]}}